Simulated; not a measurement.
{"formula": "Co3Al2Si3O12", "space_group": "Ia-3d", "property": "relaxed structure and ground state", "method": {"name": "vdW-DF2", "program": "VASP 6.6.1", "in_general": "The crystal is relaxed with density functional theory in VASP, a plane-wave PAW code, using vdW-DF2, a nonlocal van der Waals functional, with spin. DFT starts from a learned potential's guess (PET-MAD or PET-OMat) where that lies near the starting structure, and from the starting structure too where the guess goes far. A few collinear magnetic orders are tried wherever a moment survives, and the relaxation keeps the starting symmetry unless such an order lowers it. All this is at 0 K, for perfectly ordered crystals, without zero-point energy, spin–orbit coupling or a Hubbard U. VASP gives the energies, forces and stresses, and our own optimiser moves the atoms and the cell, with the stress corrected for the finite cutoff.", "caveats": ["This functional's exchange is a GGA's, which makes a magnetic insulator's gap far too narrow, or closes it. In our test rev-vdW-DF2 gave NiCl₂ 1.0 eV, where HSE06 gave 4.2."]}, "notes": ["This functional's exchange is a GGA's, which makes a magnetic insulator's gap far too narrow, or closes it. In our test rev-vdW-DF2 gave NiCl₂ 1.0 eV, where HSE06 gave 4.2."], "structure": {"cell": {"a": 11.719}, "sites": [["Co", "24c", 0.125, 0, 0.25], ["Al", "16a", 0, 0, 0], ["Si", "24d", 0.375, 0, 0.25], ["O", "96h", 0.0341, 0.0494, 0.6529]], "relaxed_in": "vdW-DF2", "starting_structure": "a measured one from the Crystallography Open Database", "before_relaxation": {"space_group": "Ia-3d", "cell": {"a": 11.46}, "sites": [["Co", "24c", 0.125, 0, 0.25], ["Al", "16a", 0, 0, 0], ["Si", "24d", 0.375, 0, 0.25], ["O", "96h", 0.0336, 0.0512, 0.6529]]}}, "values": {"volume_Å3_per_atom": 10.06, "density_g_per_cm3": 4.19, "formation_energy_eV_per_atom": -2.429, "band_gap_eV": 1.26, "least_direct_gap_eV": 1.26, "magnetic_order": "antiferromagnetic", "net_spin_moment_μB_per_formula_unit": 0.0, "largest_atomic_spin_moment_μB": 2.55}, "measured": ["Measured at an unlisted temperature: a = 11.460 Å (Ross et al., American Mineralogist 81, 61, 1996; COD 9001715). The relaxed volume is 6.9% larger. In the measured cell, the relaxed fractional coordinates put every atom within 0.03 Å of its measured place."], "notes_on_the_results": {"notes": ["Relaxed Co₃Al₂Si₃O₁₂: space group Ia-3d, 80 atoms in the primitive cell, 10.06 Å³ per atom, 4.19 g/cm³", "Neighbours: Co has 8 O (4 at 2.26 and 4 at 2.41 Å). Al has 6 O at 1.93 Å [AlO₆ octahedron]. Si has 4 O at 1.66 Å [SiO₄ tetrahedron, angles 100 to 114°]. O has 1 Si at 1.66 Å, 1 Al at 1.93 Å (Si–O–Al 132°) and 2 Co at 2.26 and 2.41 Å. The shortest Co–Si distance is 2.93 Å, Co–Al 3.28 Å, Al–Si 3.28 Å, Co–Co 3.59 Å and Si–Si 3.59 Å.", "Formation energy: −2.429 eV per atom, from ferromagnetic hcp Co (space group P6_3/mmc), fcc Al (space group Fm-3m), Si (space group Fd-3m) and O₂ molecules.", "Magnetism: antiferromagnetic, with no net moment. Spins are parallel out to 3.59 Å, and opposed in all of the Co–Co pairs at 5.48 Å and in all at 5.86 Å. The moments within atomic spheres, whose radii are about 0.4 of each atom's shortest bond and so grow with it, are Co ±2.55, O ±0.06 μB. A doubled cell would be over our limit of 80 atoms, so spins that are one cell apart were parallel in every start.", "This is the lowest state found from five collinear starts. On the structure relaxed from parallel spins, rougher runs with fewer k-points give the states these energies in meV per Co, by the share of Co–Co pairs that are opposed: this order (none at 3.59 Å, all at 5.48 Å and all at 5.86 Å), −4.5; half at 3.59 Å, half at 5.48 Å and none at 5.86 Å, −1.5; parallel, 0; half at 3.59 Å, half at 5.48 Å and all at 5.86 Å, +2.1. With the full k-points, and relaxed only where that promised a gain, this state lies 4.5 meV per Co below parallel spins. Relaxing this order promised next to no gain, so its structure is the one to which the parallel start relaxed. The list leaves out the state without moments, which lies at +1854.", "Band gap (vdW-DF2): 1.26 eV, direct, at H."]}, "run_times": {"this_calculation": ["The learned potential PET-OMat, first guess at the structure, which DFT may not use (80 atoms): 12 s on 4 vCPUs (Intel Xeon).", "VASP, vdW-DF2 single point, 8 runs (80 atoms): from 3.5 min (2×2×2 k-mesh, light settings) to 32 min (3×3×3 k-mesh, spin-polarised) on 32 vCPUs, summing to 81 min.", "The learned potential PET-OMat, finite-difference Hessian to precondition DFT's relaxation (80 atoms): 15 s on 4 vCPUs (AMD EPYC).", "VASP, vdW-DF2 relaxation (80 atoms, 2×2×2 k-mesh, spin-polarised, 5 steps): 38 min on 32 vCPUs (AMD EPYC).", "VASP, vdW-DF2 single point with band energies (80 atoms, 3×3×3 k-mesh, bands at 11 k-points, spin-polarised): 44 min on 32 vCPUs (AMD EPYC).", "Together these used 87 vCPU-hours."]}}